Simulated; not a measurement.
{"material": "CaNi2As2", "space_group": "I4/mmm (139)", "method": "Plane-wave PAW DFT in our DFT code, on a perfect, fully ordered crystal, which may really be disordered, or stable only at another pressure or temperature. The main method, r²SCAN, relaxed it at 0 K within its space group, and searched its primitive cell for a lower electronic or magnetic state. Its Fermi surface is in r²SCAN, PBEsol, LAK (the meta-GGA of Lebeda, Aschebrock and Kümmel), HSE06 and r²SCAN with spin–orbit coupling, all from that structure and any moments, with no further search. Spin–orbit coupling is left out unless it's named. The interpolated bands were cut into sheets at a row of energies, for a thermal mean at 295 K, and Chambers's formula was summed over the electrons' semiclassical orbits on them, without magnetic breakdown. Except in any section on phonons, the scattering isn't calculated. Every state is assumed to have either the same mean free path λ or the same relaxation time, whose size then cancels from the weak-field Hall coefficient.", "definitions": "The Hall tensor R is that of E = (R B) × J, and is negative for electrons. Its mean is a third of its trace. The Hall density is 1/|eR|, from that mean, and counts the carriers only for a single round pocket. ρλ is the resistivity times an equal path, and its mean is that of the mean conductivity. The Hall mobility is the size of the mean R over the mean resistivity, so in an anisotropic metal it mixes directions. It's left out where the anisotropy is extreme, or puts it above the mobility for every choice of axes. The ballistic conductance is per area of the named plane. x lies along a, y in the plane of a and b, and z at right angles to both.", "tests": "Our tests, as shares of a Hall tensor's largest component (or of 0.5e-10 m³/C, if that is more), for assumed scattering: in the main method, finer meshes and sheets moved about 4,000 metals' tensors at 0 K by a median 0.3%, about one in 100 by over 10%, and the worst by 56%. Our own sum over the triangles stands in for the orbits where the usual sheets failed, where ρλ differs over tenfold between directions, or where the tensors at 0 and 295 K lie very far apart. In PBEsol, VASP with BoltzTraP2 repeated 131 cells of up to 8 atoms within a median 2.5% for equal paths and 5% for equal times, though a tenth were over about 20% off, and the worst 73%. The finer settings moved the mean transverse magnetoresistance at 100 T nm by a median 0.3% of itself and up to 20%, where it's over 0.001%. HSE06's k-mesh is twice as coarse as the others', and neither it nor the phonons' meshes were tested.", "lab_check": "Our Hall coefficients missed their lab check, which was fixed beforehand for equal paths. In 15 nonmagnetic compounds at room temperature, two of them silicides and none an aluminide, the main method's differed from the measured ones by a median 59%, with one sign wrong, and 5 of 14 elements' signs were wrong too. For equal times the compounds' differed by 57%, with no sign wrong. With the phonons' own scattering they differed by 39%, with no sign wrong, in the 14 that gave a value. Most of the measurements are of films or were read off figures, and three doubtful ones were left out. Other studies of three of our worst misses, which we looked for only afterwards, differ from those used by up to tenfold and lie nearer to ours, so these figures may overstate our errors up to twofold.", "series": ["Crystals in I4/mmm with 2 As, 2 Ni and 1 X in the primitive cell: Hall coefficients", "Crystals in I4/mmm with 2 As, 1 Ca and 2 X in the primitive cell: Hall coefficients", "Crystals in I4/mmm with 1 Ca, 2 Ni and 2 X in the primitive cell: Hall coefficients"], "doubts": ["Some of these results are doubtful; see the notes after them."], "with_the_phonons'_scattering": "Its phonons weren't calculated, so its stability is unchecked too.", "Hall_coefficient_at_295_K_for_assumed_scattering_1e-10_m3_C": {"r²SCAN": {"equal_mean_free_paths": {"field along a": 1.67, "field along c": -0.343, "mean": 1.0}, "equal_relaxation_times": {"field along a": 1.45, "field along c": -0.51, "mean": 0.797}}, "PBEsol": {"equal_mean_free_paths": {"field along a": 1.75, "field along c": -0.188, "mean": 1.11}, "equal_relaxation_times": {"field along a": 1.62, "field along c": -0.429, "mean": 0.937}}, "LAK": {"equal_mean_free_paths": {"field along a": 1.65, "field along c": -0.325, "mean": 0.992}, "equal_relaxation_times": {"field along a": 1.12, "field along c": -0.471, "mean": 0.592}}, "HSE06": {"equal_mean_free_paths": {"field along a": 1.49, "field along c": -0.426, "mean": 0.85}, "equal_relaxation_times": {"field along a": 1.14, "field along c": -0.608, "mean": 0.558}}, "r²SCAN with spin–orbit coupling": {"equal_mean_free_paths": {"field along a": 1.66, "field along c": -0.345, "mean": 0.994}, "equal_relaxation_times": {"field along a": 1.45, "field along c": -0.443, "mean": 0.819}}}, "its_mean_for_equal_paths": {"sign": "All 5 methods with a value have it positive, though they share that assumption.", "range_across_methods_1e-10_m3_C": 0.26, "as_percent_of_their_mean_size": 26.0}, "from_that_mean": {"r²SCAN": {"sign": "as of holes", "Hall_density_1e22_per_cm3": 6.24, "Hall_density_per_atom": 1.02, "Hall_mobility_for_each_nm_of_path_cm2_V_s": 0.815}, "PBEsol": {"sign": "as of holes", "Hall_density_1e22_per_cm3": 5.64, "Hall_density_per_atom": 0.921, "Hall_mobility_for_each_nm_of_path_cm2_V_s": 0.911}, "LAK": {"sign": "as of holes", "Hall_density_1e22_per_cm3": 6.29, "Hall_density_per_atom": 1.03, "Hall_mobility_for_each_nm_of_path_cm2_V_s": 0.805}, "HSE06": {"sign": "as of holes", "Hall_density_1e22_per_cm3": 7.35, "Hall_density_per_atom": 1.2, "Hall_mobility_for_each_nm_of_path_cm2_V_s": 0.689}, "r²SCAN with spin–orbit coupling": {"sign": "as of holes", "Hall_density_1e22_per_cm3": 6.28, "Hall_density_per_atom": 1.03, "Hall_mobility_for_each_nm_of_path_cm2_V_s": 0.805}}, "by_band_in_r²SCAN_for_equal_paths": {"about": "The bands near the Fermi level, upwards in energy, but for those with next to no part. Two that a screw axis sticks together on a face of the zone count as one.", "bands": [{"percent_of_the_conductivity": 8.9, "part_of_the_mean_Hall_coefficient_1e-10_m3_C": 0.573}, {"percent_of_the_conductivity": 54.1, "part_of_the_mean_Hall_coefficient_1e-10_m3_C": 1.37}, {"percent_of_the_conductivity": 37.1, "part_of_the_mean_Hall_coefficient_1e-10_m3_C": -0.943}]}, "magnetoresistance": {"about": "The rise of the resistivity in a field, in % and to no finer than 0.001, for equal paths. It depends only on the field times the path. A mean is over fields and currents along x, y and z. These values have no lab check. In r²SCAN and HSE06 the program warned that the magnetoresistance hadn't converged for some directions of the field.", "transverse_mean": {"r²SCAN": {"100 T nm": 0.76, "1000 T nm": 22.0}, "PBEsol": {"100 T nm": 0.78, "1000 T nm": 23.0}, "LAK": {"100 T nm": 0.73, "1000 T nm": 22.0}, "HSE06": {"100 T nm": 0.7, "1000 T nm": 21.0}, "r²SCAN with spin–orbit coupling": {"100 T nm": 0.7, "1000 T nm": 22.0}}, "longitudinal_mean": {"r²SCAN": {"100 T nm": 0.19, "1000 T nm": 6.7}, "PBEsol": {"100 T nm": 0.2, "1000 T nm": 6.8}, "LAK": {"100 T nm": 0.19, "1000 T nm": 7.1}, "HSE06": {"100 T nm": 0.18, "1000 T nm": 6.9}, "r²SCAN with spin–orbit coupling": {"100 T nm": 0.17, "1000 T nm": 6.6}}, "in_r²SCAN_at_100_T_nm": {"field along x": {"current along x": 0.2, "current along y": 0.48, "current along z": 1.5}, "field along y": {"current along x": 0.48, "current along y": 0.2, "current along z": 1.5}, "field along z": {"current along x": 0.32, "current along y": 0.32, "current along z": 0.17}}}, "Fermi_surface": {"r²SCAN": {"rho_lambda_1e-16_ohm_m2": {"along a": 14.6, "along c": 9.34, "mean": 12.3}, "mean_speed_1e5_m_s": 5.72, "ballistic_conductance_1e15_S_m2": {"(001)": 0.707, "(100)": 0.547, "(110)": 0.544, "(101)": 0.581, "(111)": 0.564}}, "PBEsol": {"rho_lambda_1e-16_ohm_m2": {"along a": 14.7, "along c": 9.05, "mean": 12.2}, "mean_speed_1e5_m_s": 5.54, "ballistic_conductance_1e15_S_m2": {"(001)": 0.726, "(100)": 0.545, "(110)": 0.545, "(101)": 0.582, "(111)": 0.566}}, "LAK": {"rho_lambda_1e-16_ohm_m2": {"along a": 14.4, "along c": 9.53, "mean": 12.3}, "mean_speed_1e5_m_s": 5.71, "ballistic_conductance_1e15_S_m2": {"(001)": 0.695, "(100)": 0.549, "(110)": 0.545, "(101)": 0.582, "(111)": 0.564}}, "HSE06": {"rho_lambda_1e-16_ohm_m2": {"along a": 14.3, "along c": 9.71, "mean": 12.3}, "mean_speed_1e5_m_s": 7.66, "ballistic_conductance_1e15_S_m2": {"(001)": 0.688, "(100)": 0.555, "(110)": 0.545, "(101)": 0.587, "(111)": 0.564}}, "r²SCAN with spin–orbit coupling": {"rho_lambda_1e-16_ohm_m2": {"along a": 14.6, "along c": 9.47, "mean": 12.3}, "mean_speed_1e5_m_s": 5.67, "ballistic_conductance_1e15_S_m2": {"(001)": 0.699, "(100)": 0.545, "(110)": 0.543, "(101)": 0.579, "(111)": 0.563}}}, "at_0_K": {"Hall_coefficient_1e-10_m3_C": {"r²SCAN": {"equal_mean_free_paths": {"field along a": 1.7, "field along c": -0.375, "mean": 1.0}, "equal_relaxation_times": {"field along a": 1.55, "field along c": -0.547, "mean": 0.849}}}, "largest_change_of_a_component_with_finer_meshes_and_sheets_in_r²SCAN": {"equal_mean_free_paths": {"1e-10_m3_C": 0.003, "percent_of_the_largest_component": 0.2}, "equal_relaxation_times": {"1e-10_m3_C": 0.001, "percent_of_the_largest_component": 0.0}}}, "copper_calculated_likewise": {"Hall_coefficient_at_295_K_1e-10_m3_C": {"with_the_phonons'_scattering": {"r²SCAN": -0.399, "PBEsol": -0.389, "RPBE": -0.477}, "equal_mean_free_paths": {"r²SCAN": -0.357, "PBEsol": -0.358, "LAK": -0.35, "HSE06": -0.375}, "equal_relaxation_times": {"r²SCAN": -0.452, "PBEsol": -0.453, "LAK": -0.444, "HSE06": -0.472}}, "transverse_magnetoresistance_at_100_T_nm_percent": {"r²SCAN": 0.027, "PBEsol": 0.027, "LAK": 0.027, "HSE06": 0.028}}, "structure_in_r²SCAN": {"conventional_cell": {"lengths_A": [4.0514, 4.0514, 9.9487], "angles_deg": [90.0, 90.0, 90.0]}, "primitive_vectors_A": [[-2.0257, 2.0257, 4.9743], [2.0257, -2.0257, 4.9743], [2.0257, 2.0257, -4.9743]], "fractional_sites": [["Ca", 0.0, 0.0, 0.0], ["Ni", 0.75, 0.25, 0.5], ["Ni", 0.25, 0.75, 0.5], ["As", 0.3681, 0.3681, 0.0], ["As", 0.6319, 0.6319, 0.0]]}, "notes_on_the_results": {"doubts": ["In HSE06 the program warned of a possible lower state, with a gap or unpaired spins, though true metals can get that warning too. None was searched for."]}, "run_times": ["r²SCAN relaxation of the crystal, with a search for lower electronic states, in our DFT code (5 atoms): 246 s on 32 vCPUs (AMD EPYC).", "r²SCAN Fermi sheets at 295 K, with their orbits in a magnetic field, in our DFT code (5 atoms): 314 s on 16 vCPUs (Intel Xeon).", "r²SCAN Fermi sheets at 0 K, with their orbits in a magnetic field, in our DFT code, 2 runs (5 atoms): 30 to 58 s each on 16 vCPUs (AMD EPYC).", "PBEsol Fermi sheets at 295 K, with their orbits in a magnetic field, in our DFT code (5 atoms): 209 s on 16 vCPUs (Intel Xeon).", "LAK Fermi sheets at 295 K, with their orbits in a magnetic field, in our DFT code (5 atoms): 354 s on 16 vCPUs (Intel Xeon).", "HSE06 Fermi sheets at 295 K, with their orbits in a magnetic field, in our DFT code (5 atoms): 374 s on 16 vCPUs (Intel Xeon).", "r²SCAN with spin–orbit coupling Fermi sheets at 295 K, with their orbits in a magnetic field, in our DFT code (5 atoms): 126 s on 16 vCPUs (Intel Xeon)."]}